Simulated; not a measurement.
{"formula": "LaNbVO6", "space_group": "C2", "property": "relaxed structure and formation energy", "method": {"name": "r²SCAN+U (U = 1 eV on V)", "program": "dft", "known_error": "On oxides and halides with a U in our tests, it missed measured formation enthalpies by 0.03 eV per atom and volumes by 1% on average. Its competing phases and elements may have used any of our builds. Put on one zero, their energies agreed within 0.13 meV per atom in nine of ten, but about one magnetic run in fifty ended in another state."}, "notes": ["A learned potential took the relaxation's first steps, and DFT finished it. No distortion of lower symmetry was looked for, except any that an order of spins or orbitals brings, so the crystal may be unstable against one.", "The hull is built from a list of measured and predicted phases of these elements, in the same method. Most of those were relaxed by a learned potential and then loosely by DFT, which in a few left the potential's cell as it was.", "The energies of the metals with a U, and of O₂, F₂ and Cl₂, each have a shift that is fitted to measured formation enthalpies.", "A label such as O1 counts that element's sites, in the structure's order.", "Our list of phases has no other structure of this formula, so none was compared.", "In our tests on six oxides and oxyhalides of Ti or V with one d electron, the gap in r²SCAN with a U was 0.1 to 0.7 eV too narrow in three, but about 0.8 too wide in the three whose measured gaps are only 0.1 to 0.2 eV.", "r²SCAN+U can choose the wrong magnetic order, or give one to a crystal that really has none.", "A U can give moments to a compound with one d electron that really has none, as it does the metal SrVO₃, and VO₂, whose ions really pair."], "caution": "Some of these results are doubtful; see the notes after them.", "structure": {"cell": {"a": 5.113, "b": 9.087, "c": 5.185, "beta": 91.37}, "sites": [["La", "2a", 0, 0, 0], ["Nb", "2b", 0, 0.6605, 0.5], ["V", "2b", 0, 0.3352, 0.5], ["O", "4c", 0.125, 0.4973, 0.2874], ["O", "4c", 0.1817, 0.1861, 0.2864], ["O", "4c", 0.1961, 0.8142, 0.2968]], "relaxed_in": "r²SCAN+U (U = 1 eV on V)", "before_relaxation": {"source": "a calculated one from the Alexandria database", "space_group": "C2", "cell": {"a": 5.191, "b": 9.184, "c": 5.212, "beta": 91.12}, "sites": [["La", "2a", 0, 0, 0], ["Nb", "2b", 0, 0.6604, 0.5], ["V", "2b", 0, 0.334, 0.5], ["O", "4c", 0.1281, 0.4972, 0.2852], ["O", "4c", 0.1801, 0.1841, 0.2853], ["O", "4c", 0.1943, 0.8163, 0.295]]}}, "values": {"formation_energy_eV_per_atom": -3.13, "energy_above_hull_meV_per_atom": 61, "band_gap_eV": 1.42, "gap_is_direct": false, "least_direct_gap_eV": 1.46, "density_g_per_cm3": 5.22, "volume_Å3_per_atom": 13.38, "magnetic_order": "ferromagnetic", "kind_of_order_is_decided_in_this_method": false, "net_moment_μB_per_formula_unit": 1.0, "dimensions_of_bonding": 3, "is_polar": true, "nearest_neighbours_Å": {"V–O": 1.87, "Nb–O": 1.96, "La–O": 2.42}, "neighbours": {"La": "6 O (2 at 2.42, 2 at 2.46 and 2 at 2.48 Å) [LaO₆ octahedron, angles 86 to 95°]", "Nb": "6 O (4 at 1.96 and 2 at 2.03 Å) [NbO₆ octahedron, angles 78 to 97°]", "V": "6 O (2 at 1.87, 2 at 1.96 and 2 at 1.99 Å) [VO₆ octahedron, angles 81 to 97°]", "O1": "1 V at 1.96 Å, 1 Nb at 1.96 Å (V–O–Nb 98°) and 1 La at 2.46 Å", "O2": "1 Nb at 1.96 Å, 1 V at 1.99 Å (Nb–O–V 99°) and 1 La at 2.42 Å", "O3": "1 V at 1.87 Å, 1 Nb at 2.03 Å (V–O–Nb 101°) and 1 La at 2.48 Å"}, "shortest_distances_of_other_pairs_Å": {"Nb–V": 2.96, "La–Nb": 3.88, "La–V": 3.9}, "lowest_mixture_of_other_formulas": [{"formula": "LaNbO4", "space_group": "C2/c", "share_of_atoms": 0.333, "formation_energy_eV_per_atom": -3.523, "structure_is_from": "the Materials Project"}, {"formula": "LaVO4", "space_group": "I4_1/amd", "share_of_atoms": 0.333, "formation_energy_eV_per_atom": -3.215, "structure_is_from": "the Materials Project"}, {"formula": "NbVO4", "space_group": "C2/m", "share_of_atoms": 0.333, "formation_energy_eV_per_atom": -2.834, "structure_is_from": "OQMD"}], "energy_above_that_mixture_meV_per_atom": 61}, "notes_on_the_results": {"notes": ["The lowest orders that were compared lie within 1 meV per magnetic atom of each other, so in this method the crystal would order only below about 10 K, if at all, unless other pairs of spins couple more strongly.", "Through its 6 O, La shares corners with 6 Nb and 6 V. Through its 6 O, Nb shares edges with 3 V, and corners with 6 La. Through its 6 O, V shares edges with 3 Nb, and corners with 6 La.", "The formation energy is relative to double hcp La, bcc Nb, V's fitted energy and O₂'s fitted energy.", "The LaVO₄ in the mixture lies 10 meV per atom below a measured form, which is in space group P2_1/c (COD 2300278).", "The magnetic order is undecided, since the lowest states are too close to rank with confidence.", "The gap depends on the order: in r²SCAN+U and on the same k-points, another state, with opposed spins and no net moment, has a gap that is 0.07 eV wider.", "Occupations of the d shells' natural orbitals, out of 1 for each spin, with U = 1 eV on V: V, majority 0.98, 0.37, 0.30, 0.21 × 2 and minority 0.32, 0.29, 0.18, 0.17, 0.11.", "The electrons with a U may settle in several states, and this is the lowest that a search found in this cell.", "The band gap is indirect, from a point near k = (0, 0.71, 0.49) to a point near k = (0.17, 1, 0.21). Both edges of the gap belong to the majority spin. The least direct gap within one spin lies at a point near k = (0.13, 0.96, −0.5). Here k is in the reciprocal axes of the conventional cell."]}, "run_times": {"relaxation_and_ground_state": ["The learned potential PET-OMat, first guess at the structure, which DFT may not use (9 atoms): 7 s on 4 vCPUs (Intel Xeon).", "r²SCAN+U single point, 12 runs: from 10 s (9 atoms, 60 k-points, light settings) to 38 s (18 atoms, 32 k-points, spin-polarised, light settings) on 4 vCPUs (AMD EPYC), summing to 4.4 min.", "r²SCAN+U single point, 2 runs (36 atoms, spin-polarised): 14 s (16 k-points, light settings) and 1.8 min (96 k-points) on 16 vCPUs (AMD EPYC).", "r²SCAN+U search for the lowest filling of the orbitals, 2 runs (9 atoms, 3×3×3 k-mesh, spin-polarised, light settings): 11 to 52 s each on 4 vCPUs (AMD EPYC).", "r²SCAN+U relaxation, 4 runs (spin-polarised): from 20 s (9 atoms, 384 k-points, 2 steps) to 38 s (18 atoms, 192 k-points, 2 steps) on 16 vCPUs (AMD EPYC), summing to 1.9 min.", "r²SCAN+U single point with band energies, 3 runs (9 atoms, 384 k-points, spin-polarised): from 20 s (bands at 17 k-points) to 26 s (bands at 88 k-points) on 16 vCPUs (AMD EPYC), summing to 69 s.", "Together these used 1.7 vCPU-hours."]}}